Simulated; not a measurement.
{"subject": "A step of wet etching: the In–N bond of InCl₂(H₂O)–NHIn(OH)₂(H₂O), attacked in water by HF₂⁻, with 3 further water molecules", "context": "The cluster is a free molecule that stands for one site of InN, with no lattice to hold it. A metal starts with at most four neighbours here, fewer than it has in many solids, and so may react far more easily than its film. Its levels include its uptake of water, which is taken to be fast, so they aren't like for like with a nonmetal's. It can take up only the case's own few waters, which it shares with any second metal, so it may still have too few. The etchant is met in buffered and dilute HF. Clusters and etchants are crossed systematically, so this needn't be a workable etch, and one step's rate isn't a film's etch rate.", "cluster_smiles": "[OH][In]([OH])(<-[OH2])[NH:2][In:1](<-[OH2])([Cl])[Cl]", "etchant_smiles": "[F-:3].F", "numbered_atoms": "1 is the centre, 2 leaves it, and 3 or an atom like it attacks. Protons on N, O, S and halogens are free to move, so the names are of the starting forms.", "total_charge": -1, "method": {"search": "A learned potential (OrbMol-v2), with a correction for the solvent that we fitted to DFT, searched at random for the complexes, intermediates and saddles, with protons passing directly or by way of the other molecules. It kept only paths on which the named etchant breaks the named bond, though a water may bind the centre too, and which leave the cluster's other bonds whole. So an attack by another of the molecules, on another bond or on a capping group may be faster. It also left out structures with a further bridge to a metal, which can be much lower. Most of that search ran on a quicker network that we taught to copy the potential, which then refined the lowest. A second search tried more of the waters on each metal, and other ways of sharing them and their protons, at the minima and saddles of the likelier paths, and a third did so again at those that then seemed to decide the barrier. DFT converged those that seemed clearly lower, and ωB97M-V chose among them. B3LYP-D4 binds each of a metal's ligands about 10 kJ/mol more weakly than ωB97M-V. That, and its liking for H₃O⁺, were then allowed for in choosing those forms, the paths and the side wells. All structures are closed shells, so no path by way of radicals, or of the solid's own electrons and holes, was searched.", "structures_and_vibrations": "B3LYP-D4 in PySCF, in a C-PCM continuum of water with SMD's radii (but at least 2 Å for metals), then converged the lowest candidates, followed each saddle downhill to both its ends by relaxations in short steps, and gave the vibrations, by differences of its forces. Its basis is def2-SVP on H to F, and def2-TZVP on heavier atoms without the main groups' f functions, with diffuse functions on N, chalcogens and halogens. Every structure, vibration and energy here is from DFT or beyond. ", "energies": "Final energies are single points by PySCF, in the def2-TZVPD basis with density fitting, in SMD's continuum of water at 25 °C, with SMD18's radii for Br and I and at least 2 Å for each metal. Elements past Kr have def2's scalar-relativistic core potentials, and there is no other relativity, no spin–orbit coupling and no counterpoise correction. The second continuum is C-PCM, with 1.2 times the van der Waals radii (1.32 Å for H, and at least 2.4 Å for metals) and no surface tensions. The values in a vacuum are on the same structures. There most ions with two or more negative charges don't bind their last electrons, which only the basis holds in. CCSD(T) is a composite estimate of its basis limit in a vacuum, with ωB97M-V's solvation energy added: Hartree–Fock in quadruple zeta, MP2's correlation extrapolated from triple and quadruple zeta (both by PySCF), and Psi4's DLPNO-CCSD(T) less its local MP2 in triple zeta, with its normal cut-offs, but for a tight one on pairs and looser ones on triples. The bases are jun-cc-pV(n+d)Z for H, B to F and Al to Cl, cc-pwCVnZ for the d block, and aug-cc-pwCVnZ less its highest diffuse shell for the heavier p block, with core potentials from Cu on. The d block's outer cores and the heavier p block's d shells are correlated, and other cores are frozen. On 14 small reactions of ours, the local approximation was 0.014 eV (0.6% of their mean size) from canonical CCSD(T) on average, and at most 0.04 eV (3%), and bound every complex a little too weakly.", "charges_and_bond_orders": "Charges, Wiberg's bond orders (both in intrinsic atomic orbitals) and frontier levels are ωB97M-V's in SMD. Atoms are numbered by their lines in that point's own structure, and angles are in degrees.", "free_energies": "A free energy adds to each method's energy the zero-point and thermal terms of a rigid rotor and harmonic oscillator, with Grimme's free-rotor entropy for soft modes, at 1 mol/L. Each state is the lowest arrangement that was found for it, with no symmetry number or entropy of conformers, so values are for one bond. Changes of conformer and of hydrogen bonds, the moves of protons away from an intermediate's centre or within the reactants' and products' complexes, and a metal's uptake of water are all taken to be fast.", "barriers_and_rates": "The barrier is the largest rise in free energy along the path, from the separate reactants, their complex, or any intermediate that is reached before that rise's top. B3LYP-D4, with estimated thermal terms, judges which minima off the path are so reached. But where such a minimum seemed deep enough to raise the barrier, and its way in lay within about 30 kJ/mol of that top, ωB97M-V at 25 °C settles it for all methods. Every method's barrier is along the path that is lowest by ωB97M-V, which needn't be its own lowest. Rates are Eyring's, with no tunnelling or recrossing. The continuum is that of pure water at 25 °C at every temperature, which is a rough stand-in for a hot or concentrated bath, and its own entropy is counted in the energy. Bringing molecules together costs a gas's entropy here, so a barrier from the separate reactants probably grows too fast with temperature, by roughly 15 kJ/mol in 100 K, and these rates give no reliable activation energy."}, "known_errors": "These calculations missed their check against measurements, in every method. On 31 measured rates of molecules in water, ωB97M-V's barriers are 13 kJ/mol (17%) off on average, which is over a hundredfold in rate. It orders 49 of 53 clearly different pairs of molecules' rates rightly, but its differences are about as far off as the measured ones are large. Against 19 etch rates of Si, Ge and their compounds, each taken as one site's barrier, it's 27 kJ/mol (30%) off, and orders only 16 of 21 clear pairs rightly, so it doesn't predict selectivities. Its 22 activation energies are 30 kJ/mol (51%) too low on average. No molecule tested an oxidation, fluoride's attack on Si, or any bond of Si or Ge but Si–O, and nothing tested HfO₂, ZrO₂, a low-k film or any III–V compound but AlN. For metals, ωB97M-V's barriers are 15 kJ/mol (29%) too low on average for eight exchanges on dissolved Al and Ga. Against nine etch rates of metals' oxides they are 44 (54%) too low, and order only 8 of 14 clear pairs rightly. In our own tests, three new searches in place of the one, with an earlier and less thorough way of following them up, moved 102 barriers by 4 kJ/mol (6%) on average, 13 of them by over 10, and by at most 26. Converging and vibrating the structures again in a triple-zeta basis on every atom moved 21 smaller cases' barriers by 1.2 kJ/mol (1.4%) on average, and by at most 4. The forces leave out the grid's response. Adding it, on a finer grid, moved 34 structures' free energies by 0.3 kJ/mol on average (0.4% of a typical barrier), and by at most 3.", "separate_reactants": {"about": "The zero of every level is the cluster alone at 1 mol/L, and the etchant together with its waters at 1 mol/L, each in the continuum. The cluster's form has NH₂(In)(In) and OH(In) in place of the named form's NH(In)(In) and OH₂(In), since none was found that is clearly lower by ωB97M-V. Its metal has taken up no more water there, so the other levels include any that it then binds. The etchant's waters are arranged as in a further search, for forms with fewer hydrogen bonds, whose softer vibrations lower the free energy. ", "cluster": {"centre": "In6", "centre's_charge": 1.35, "centre's_neighbours": [{"atoms": "In6–N5", "group": "NH₂(In), which leaves", "length_ang": 2.165, "bond_order": 0.48, "charge": -1.01, "hydrogen_bonds_accepted": 0}, {"atoms": "In6–O7", "group": "OH", "length_ang": 2.08, "bond_order": 0.5, "charge": -0.91, "hydrogen_bonds_accepted": 1, "angle_from_the_leaving_atom": 103}, {"atoms": "In6–Cl8", "group": "Cl", "length_ang": 2.408, "bond_order": 0.73, "charge": -0.51, "hydrogen_bonds_accepted": 0, "angle_from_the_leaving_atom": 113}, {"atoms": "In6–Cl9", "group": "Cl", "length_ang": 2.409, "bond_order": 0.72, "charge": -0.51, "hydrogen_bonds_accepted": 0, "angle_from_the_leaving_atom": 109}], "highest_filled_eV": -10.698, "lowest_empty_eV": -0.159}, "etchant_with_its_waters": {"molecules": "HF₂⁻ + 3 H₂O", "highest_filled_eV": -11.33, "imaginary_modes_counted_as_real_per_cm": ["52i"]}}, "mechanism": "binding first: the metal takes a new group, beside its waters or in place of one, and the bond breaks afterwards", "lowest_path_found": [{"point": "the reactants' complex", "molecules": "In₂H₁₄NO₇Cl₂⁺ + 2 F⁻", "free_energy_at_25_C_kJ_per_mol": {"ωB97M-V": -31.1, "PBE0-D3(BJ)": -17.1, "r²SCAN-D4": -45.7, "LC-ωPBE-D3(BJ)": -18.3, "ωB97M-V in C-PCM": -65.4}, "energy_without_thermal_terms_by_ωB97M-V_kJ_per_mol": -137.5, "centre": "In6", "centre's_charge": 1.3, "centre's_neighbours": [{"atoms": "In6–N5", "group": "NH₂(In), which leaves", "length_ang": 2.229, "bond_order": 0.41, "charge": -1.0, "hydrogen_bonds_accepted": 0}, {"atoms": "In6–O3", "group": "OH₂", "length_ang": 2.322, "bond_order": 0.26, "charge": -0.76, "hydrogen_bonds_accepted": 0, "angle_from_the_leaving_atom": 84}, {"atoms": "In6–O7", "group": "OH₂", "length_ang": 2.251, "bond_order": 0.3, "charge": -0.78, "hydrogen_bonds_accepted": 0, "angle_from_the_leaving_atom": 90}, {"atoms": "In6–Cl8", "group": "Cl", "length_ang": 2.507, "bond_order": 0.61, "charge": -0.59, "hydrogen_bonds_accepted": 0, "angle_from_the_leaving_atom": 90}, {"atoms": "In6–Cl9", "group": "Cl", "length_ang": 2.482, "bond_order": 0.64, "charge": -0.57, "hydrogen_bonds_accepted": 0, "angle_from_the_leaving_atom": 174}, {"atoms": "In6–O12", "group": "OH₂", "length_ang": 2.318, "bond_order": 0.26, "charge": -0.77, "hydrogen_bonds_accepted": 0, "angle_from_the_leaving_atom": 90}]}, {"point": "saddle 1", "what": "Between the two ends of its descents, In6–F11 forms.", "unstable_mode_per_cm": "58i", "that_mode_mostly_changes": ["In6–F11"], "free_energy_at_25_C_kJ_per_mol": {"ωB97M-V": -5.7, "PBE0-D3(BJ)": 0.0, "r²SCAN-D4": -24.8, "LC-ωPBE-D3(BJ)": 2.2, "ωB97M-V in C-PCM": -35.9}, "energy_without_thermal_terms_by_ωB97M-V_kJ_per_mol": -107.0, "centre": "In6", "centre's_charge": 1.3, "centre's_neighbours": [{"atoms": "In6–N5", "group": "NH₂(In), which leaves", "length_ang": 2.148, "bond_order": 0.5, "charge": -1.0, "hydrogen_bonds_accepted": 0}, {"atoms": "In6–O7", "group": "OH", "length_ang": 2.073, "bond_order": 0.52, "charge": -0.96, "hydrogen_bonds_accepted": 1, "angle_from_the_leaving_atom": 110}, {"atoms": "In6–Cl8", "group": "Cl", "length_ang": 2.447, "bond_order": 0.65, "charge": -0.53, "hydrogen_bonds_accepted": 1, "angle_from_the_leaving_atom": 106}, {"atoms": "In6–Cl9", "group": "Cl", "length_ang": 2.414, "bond_order": 0.73, "charge": -0.51, "hydrogen_bonds_accepted": 0, "angle_from_the_leaving_atom": 115}, {"atoms": "In6–F11", "group": "F", "length_ang": 3.083, "bond_order": 0.07, "charge": -0.71, "hydrogen_bonds_accepted": 2, "angle_from_the_leaving_atom": 77}]}, {"point": "intermediate 1", "what": "an intermediate with the bond whole, and a new group other than water on the metal", "molecules": "In₂H₁₂NO₆Cl₂F + F⁻ + H₂O", "free_energy_at_25_C_kJ_per_mol": {"ωB97M-V": -48.2, "PBE0-D3(BJ)": -30.3, "r²SCAN-D4": -61.1, "LC-ωPBE-D3(BJ)": -31.9, "ωB97M-V in C-PCM": -85.4}, "energy_without_thermal_terms_by_ωB97M-V_kJ_per_mol": -152.5, "centre": "In6", "centre's_charge": 1.32, "centre's_neighbours": [{"atoms": "In6–N5", "group": "NH₂(In), which leaves", "length_ang": 2.231, "bond_order": 0.4, "charge": -1.0, "hydrogen_bonds_accepted": 0}, {"atoms": "In6–O7", "group": "OH₂", "length_ang": 2.306, "bond_order": 0.26, "charge": -0.77, "hydrogen_bonds_accepted": 0, "angle_from_the_leaving_atom": 88}, {"atoms": "In6–Cl8", "group": "Cl", "length_ang": 2.52, "bond_order": 0.59, "charge": -0.6, "hydrogen_bonds_accepted": 0, "angle_from_the_leaving_atom": 90}, {"atoms": "In6–Cl9", "group": "Cl", "length_ang": 2.478, "bond_order": 0.64, "charge": -0.57, "hydrogen_bonds_accepted": 0, "angle_from_the_leaving_atom": 175}, {"atoms": "In6–F10", "group": "F", "length_ang": 2.14, "bond_order": 0.34, "charge": -0.68, "hydrogen_bonds_accepted": 1, "angle_from_the_leaving_atom": 88}, {"atoms": "In6–O12", "group": "OH₂", "length_ang": 2.337, "bond_order": 0.24, "charge": -0.76, "hydrogen_bonds_accepted": 0, "angle_from_the_leaving_atom": 86}]}, {"point": "saddle 2", "what": "Between the two ends of its descents, In6–N5 breaks and H25 moves from O13 to N5.", "unstable_mode_per_cm": "160i", "that_mode_mostly_changes": ["N5–H25", "N5–In6"], "free_energy_at_25_C_kJ_per_mol": {"ωB97M-V": 11.2, "PBE0-D3(BJ)": 23.5, "r²SCAN-D4": -6.6, "LC-ωPBE-D3(BJ)": 27.0, "ωB97M-V in C-PCM": -25.9}, "energy_without_thermal_terms_by_ωB97M-V_kJ_per_mol": -87.0, "centre": "In6", "centre's_charge": 1.32, "centre's_neighbours": [{"atoms": "In6–N5", "group": "NH₂(In), which leaves", "length_ang": 2.904, "bond_order": 0.12, "charge": -1.03, "hydrogen_bonds_accepted": 1}, {"atoms": "In6–O7", "group": "OH", "length_ang": 2.105, "bond_order": 0.47, "charge": -0.92, "hydrogen_bonds_accepted": 1, "angle_from_the_leaving_atom": 82}, {"atoms": "In6–Cl8", "group": "Cl", "length_ang": 2.498, "bond_order": 0.6, "charge": -0.59, "hydrogen_bonds_accepted": 0, "angle_from_the_leaving_atom": 80}, {"atoms": "In6–Cl9", "group": "Cl", "length_ang": 2.459, "bond_order": 0.66, "charge": -0.56, "hydrogen_bonds_accepted": 0, "angle_from_the_leaving_atom": 166}, {"atoms": "In6–F11", "group": "F", "length_ang": 2.129, "bond_order": 0.34, "charge": -0.67, "hydrogen_bonds_accepted": 1, "angle_from_the_leaving_atom": 91}, {"atoms": "In6–O13", "group": "OH₂", "length_ang": 2.231, "bond_order": 0.3, "charge": -0.75, "hydrogen_bonds_accepted": 0, "angle_from_the_leaving_atom": 64}], "other_changing_bonds": [{"atoms": "N5–H25", "length_ang": 1.909, "bond_order": 0.07}]}, {"point": "the products' complex", "molecules": "InH₄O₂Cl₂F₂⁻ + InH₈NO₄ + H₂O", "free_energy_at_25_C_kJ_per_mol": {"ωB97M-V": -69.6, "PBE0-D3(BJ)": -47.2, "r²SCAN-D4": -83.8, "LC-ωPBE-D3(BJ)": -54.9, "ωB97M-V in C-PCM": -112.2}, "energy_without_thermal_terms_by_ωB97M-V_kJ_per_mol": -164.8, "centre": "In6", "centre's_charge": 1.35, "centre's_neighbours": [{"atoms": "In6–N5", "group": "NH₃(In), which leaves", "length_ang": 6.204, "bond_order": 0, "charge": -0.81, "hydrogen_bonds_accepted": 0}, {"atoms": "In6–O7", "group": "OH₂", "length_ang": 2.241, "bond_order": 0.3, "charge": -0.77, "hydrogen_bonds_accepted": 0}, {"atoms": "In6–Cl8", "group": "Cl", "length_ang": 2.497, "bond_order": 0.61, "charge": -0.59, "hydrogen_bonds_accepted": 0}, {"atoms": "In6–Cl9", "group": "Cl", "length_ang": 2.509, "bond_order": 0.6, "charge": -0.6, "hydrogen_bonds_accepted": 0}, {"atoms": "In6–F10", "group": "F", "length_ang": 2.131, "bond_order": 0.33, "charge": -0.67, "hydrogen_bonds_accepted": 1}, {"atoms": "In6–F11", "group": "F", "length_ang": 2.088, "bond_order": 0.39, "charge": -0.74, "hydrogen_bonds_accepted": 0}, {"atoms": "In6–O12", "group": "OH₂", "length_ang": 2.291, "bond_order": 0.26, "charge": -0.76, "hydrogen_bonds_accepted": 0}]}], "barrier": {"at_25_C_kJ_per_mol": {"ωB97M-V": 69.3, "PBE0-D3(BJ)": 61.8, "r²SCAN-D4": 62.5, "LC-ωPBE-D3(BJ)": 68.1, "ωB97M-V in C-PCM": 72.3}, "range_over_the_methods_kJ_per_mol": 10.5, "that_range_as_percent_of_ωB97M-V's_barrier": 15, "by_ωB97M-V_it_runs": "from intermediate 2, a side well that is reached more easily than that top, to saddle 2", "its_parts_by_ωB97M-V_kJ_per_mol": {"energy_in_a_vacuum": 22.5, "the_continuum": 46.4, "zero_point_energy": -3.4, "thermal_enthalpy": -3.4, "minus_T_times_entropy": 7.2}, "the_same_rise_by_the_structures'_B3LYP-D4_kJ_per_mol": 68.5}, "rates": [{"celsius": 25, "barrier_by_ωB97M-V_kJ_per_mol": 69.3, "log10_of_the_rate_per_second_with_1_mol_per_L_of_etchant": {"ωB97M-V": 0.7, "PBE0-D3(BJ)": 2.0, "r²SCAN-D4": 1.8, "LC-ωPBE-D3(BJ)": 0.9, "ωB97M-V in C-PCM": 0.1}}, {"celsius": 80, "barrier_by_ωB97M-V_kJ_per_mol": 70.7, "log10_of_the_rate_per_second_with_1_mol_per_L_of_etchant": {"ωB97M-V": 2.4, "PBE0-D3(BJ)": 3.5, "r²SCAN-D4": 3.4, "LC-ωPBE-D3(BJ)": 2.6, "ωB97M-V in C-PCM": 2.0}}], "another_path": {"mechanism": "binding first: the metal takes a new group, beside its waters or in place of one, and the bond breaks afterwards", "points": ["the reactants' complex", "saddle 1", "intermediate 1", {"point": "saddle 3", "what": "Between the two ends of its descents, In6–F11 forms.", "unstable_mode_per_cm": "77i", "that_mode_mostly_changes": ["In6–F11"], "free_energy_at_25_C_kJ_per_mol": {"ωB97M-V": -11.0, "PBE0-D3(BJ)": 0.9, "r²SCAN-D4": -24.3, "LC-ωPBE-D3(BJ)": 3.2, "ωB97M-V in C-PCM": -44.1}, "energy_without_thermal_terms_by_ωB97M-V_kJ_per_mol": -112.5, "centre": "In6", "centre's_charge": 1.32, "centre's_neighbours": [{"atoms": "In6–N5", "group": "NH₂(In), which leaves", "length_ang": 2.186, "bond_order": 0.46, "charge": -0.99, "hydrogen_bonds_accepted": 0}, {"atoms": "In6–O7", "group": "OH₂", "length_ang": 2.282, "bond_order": 0.27, "charge": -0.79, "hydrogen_bonds_accepted": 0, "angle_from_the_leaving_atom": 90}, {"atoms": "In6–Cl8", "group": "Cl", "length_ang": 2.525, "bond_order": 0.59, "charge": -0.6, "hydrogen_bonds_accepted": 0, "angle_from_the_leaving_atom": 89}, {"atoms": "In6–Cl9", "group": "Cl", "length_ang": 2.438, "bond_order": 0.7, "charge": -0.53, "hydrogen_bonds_accepted": 0, "angle_from_the_leaving_atom": 151}, {"atoms": "In6–F10", "group": "F", "length_ang": 2.103, "bond_order": 0.36, "charge": -0.68, "hydrogen_bonds_accepted": 1, "angle_from_the_leaving_atom": 102}, {"atoms": "In6–F11", "group": "F", "length_ang": 2.904, "bond_order": 0.09, "charge": -0.71, "hydrogen_bonds_accepted": 2, "angle_from_the_leaving_atom": 71}]}, {"point": "intermediate 2", "what": "an intermediate with the bond whole, and a new group other than water on the metal", "molecules": "In₂H₁₀NO₅Cl₂F₂⁻ + 2 H₂O", "free_energy_at_25_C_kJ_per_mol": {"ωB97M-V": -58.1, "PBE0-D3(BJ)": -38.2, "r²SCAN-D4": -69.1, "LC-ωPBE-D3(BJ)": -41.0, "ωB97M-V in C-PCM": -98.2}, "energy_without_thermal_terms_by_ωB97M-V_kJ_per_mol": -155.9, "centre": "In6", "centre's_charge": 1.33, "centre's_neighbours": [{"atoms": "In6–N5", "group": "NH₂(In), which leaves", "length_ang": 2.232, "bond_order": 0.4, "charge": -1.0, "hydrogen_bonds_accepted": 0}, {"atoms": "In6–O7", "group": "OH₂", "length_ang": 2.321, "bond_order": 0.25, "charge": -0.76, "hydrogen_bonds_accepted": 0, "angle_from_the_leaving_atom": 91}, {"atoms": "In6–Cl8", "group": "Cl", "length_ang": 2.524, "bond_order": 0.58, "charge": -0.61, "hydrogen_bonds_accepted": 0, "angle_from_the_leaving_atom": 91}, {"atoms": "In6–Cl9", "group": "Cl", "length_ang": 2.505, "bond_order": 0.61, "charge": -0.59, "hydrogen_bonds_accepted": 0, "angle_from_the_leaving_atom": 174}, {"atoms": "In6–F10", "group": "F", "length_ang": 2.157, "bond_order": 0.32, "charge": -0.68, "hydrogen_bonds_accepted": 1, "angle_from_the_leaving_atom": 87}, {"atoms": "In6–F11", "group": "F", "length_ang": 2.139, "bond_order": 0.33, "charge": -0.69, "hydrogen_bonds_accepted": 1, "angle_from_the_leaving_atom": 87}]}, {"point": "saddle 4", "what": "Between the two ends of its descents, In6–N5 breaks.", "unstable_mode_per_cm": "95i", "that_mode_mostly_changes": ["N5–In6"], "free_energy_at_25_C_kJ_per_mol": {"ωB97M-V": 13.7, "PBE0-D3(BJ)": 30.8, "r²SCAN-D4": -1.7, "LC-ωPBE-D3(BJ)": 33.2, "ωB97M-V in C-PCM": -19.4}, "energy_without_thermal_terms_by_ωB97M-V_kJ_per_mol": -86.0, "centre": "In6", "centre's_charge": 1.35, "centre's_neighbours": [{"atoms": "In6–N5", "group": "NH₂(In), which leaves", "length_ang": 3.1, "bond_order": 0.1, "charge": -1.02, "hydrogen_bonds_accepted": 1}, {"atoms": "In6–O7", "group": "OH₂", "length_ang": 2.209, "bond_order": 0.32, "charge": -0.75, "hydrogen_bonds_accepted": 0, "angle_from_the_leaving_atom": 82}, {"atoms": "In6–Cl8", "group": "Cl", "length_ang": 2.447, "bond_order": 0.67, "charge": -0.55, "hydrogen_bonds_accepted": 0, "angle_from_the_leaving_atom": 77}, {"atoms": "In6–Cl9", "group": "Cl", "length_ang": 2.456, "bond_order": 0.66, "charge": -0.56, "hydrogen_bonds_accepted": 0, "angle_from_the_leaving_atom": 168}, {"atoms": "In6–F10", "group": "F", "length_ang": 2.101, "bond_order": 0.37, "charge": -0.69, "hydrogen_bonds_accepted": 1, "angle_from_the_leaving_atom": 95}, {"atoms": "In6–F11", "group": "F", "length_ang": 2.1, "bond_order": 0.36, "charge": -0.67, "hydrogen_bonds_accepted": 1, "angle_from_the_leaving_atom": 73}]}, "the products' complex"], "barrier_at_25_C_kJ_per_mol": {"ωB97M-V": 71.8, "PBE0-D3(BJ)": 69.0, "r²SCAN-D4": 67.3, "LC-ωPBE-D3(BJ)": 74.2, "ωB97M-V in C-PCM": 78.8}}, "net_reaction": {"about": "That bond's reaction with the neutral reagent, between separate molecules in the continuum with no explicit water, each at 1 mol/L but for water, which is pure. The form of [OH][In]([OH])(<-[OH2])[NH][In](<-[OH2])([Cl])[Cl] that is used has NH₂(In)(In) and OH(In) in place of the named form's NH(In)(In) and OH₂(In), since none was found that is clearly lower by ωB97M-V. The form of [NH2][In]([OH])([OH])<-[OH2] that is used has NH₃(In) and OH(In) in place of the named form's NH₂(In) and OH₂(In), since none was found that is clearly lower by ωB97M-V. Against eight measured equilibria, ωB97M-V's net reactions are 28 kJ/mol (109%) too favourable for the four in which HF replaces a borate's OH, and 6 (47%) off on average for the rest. Against the NBS tables (Wagman et al., J. Phys. Chem. Ref. Data 11, Suppl. 2, 1982), ωB97M-V in SMD hydrates a lone HF 14 kJ/mol (43%) too weakly, and a water 4 kJ/mol (16%) too strongly, which by itself makes the side with HF too high.", "smiles": "F + [OH][In]([OH])(<-[OH2])[NH][In](<-[OH2])([Cl])[Cl] >> [NH2][In]([OH])([OH])<-[OH2] + [OH2]->[In]([F])([Cl])[Cl]", "free_energy_at_25_C_kJ_per_mol": {"ωB97M-V": -25.8, "PBE0-D3(BJ)": -17.4, "r²SCAN-D4": -25.6, "LC-ωPBE-D3(BJ)": -24.2, "CCSD(T)": -23.0, "ωB97M-V in C-PCM": -19.8}, "energy_without_thermal_terms_by_ωB97M-V_kJ_per_mol": -5.7}, "starts_in_the_search": 10763, "series": ["MCl₂(H₂O)–NHM(OH)₂(H₂O), in which what changes is the element M", "InCl₂(H₂O)–NHIn(OH)₂(H₂O) with each etchant"], "structures_ang": {"the separate cluster": ["O 1.449 1.134 -2.695", "In 0.020 0.400 -1.430", "O -0.053 1.906 0.174", "O -1.942 0.134 -1.942", "N 0.680 -1.313 -0.288", "In -0.035 -1.411 1.753", "O -0.065 0.584 2.338", "Cl 1.431 -2.674 3.185", "Cl -2.232 -2.399 1.760", "H 1.020 1.596 -3.432", "H 0.714 2.503 0.166", "H 0.394 -2.168 -0.777", "H -0.067 1.439 1.101", "H 1.706 -1.327 -0.278", "H -0.806 0.775 2.934", "H -2.212 0.821 -2.571"], "the reactants' complex": ["O -0.056 -0.557 2.032", "In -0.763 -1.523 0.306", "O 2.096 1.329 -2.130", "O 1.251 -2.430 -0.363", "N -0.469 -0.006 -1.184", "In 0.492 1.904 -0.554", "O -0.807 1.944 1.283", "Cl -0.989 3.170 -2.132", "Cl 1.784 3.923 0.086", "F 3.037 -0.744 -0.989", "F -3.225 1.575 0.789", "O 1.917 0.731 0.847", "O -1.373 -3.489 0.358", "O -2.921 -0.876 0.712", "H -0.100 -1.090 2.839", "H 2.795 1.995 -2.231", "H 1.640 -3.040 0.283", "H 1.983 -1.779 -0.619", "H -1.375 0.252 -1.584", "H 0.072 -0.390 -1.963", "H -1.802 1.859 1.060", "H -3.545 -1.246 0.068", "H 2.436 0.112 0.266", "H 1.338 0.160 1.425", "H -0.602 1.105 1.772", "H -2.285 -3.528 0.682", "H 2.550 0.496 -1.781", "H -3.080 0.144 0.723"], "saddle 1": ["O -1.613 -1.775 -0.101", "In 0.231 -0.751 -0.099", "O 1.192 -2.003 -1.748", "O 2.245 0.142 0.130", "N -0.260 0.867 -1.529", "In -0.801 2.747 -0.641", "O -0.044 2.857 1.285", "Cl -3.227 2.667 -0.328", "Cl -0.337 4.679 -2.012", "F 2.378 -3.698 -0.374", "F 2.221 2.548 -0.067", "O 1.127 -2.323 1.275", "O -3.042 -0.184 1.469", "O -0.366 0.302 1.806", "H -1.924 -1.890 -1.012", "H 0.523 -2.428 -2.308", "H 2.658 -0.091 0.976", "H 2.258 1.203 0.057", "H 0.541 1.015 -2.150", "H -1.026 0.550 -2.131", "H 0.918 2.863 1.073", "H -0.227 1.302 1.701", "H 1.667 -2.969 0.686", "H 0.432 -2.853 1.695", "H -3.251 0.615 0.954", "H -2.633 -0.816 0.806", "H 1.710 -2.762 -1.290", "H -1.349 0.189 1.879"], "intermediate 1": ["O -1.553 0.435 1.247", "In 0.500 -0.018 1.439", "O 1.157 -0.546 3.311", "O 0.916 2.274 1.625", "N 1.623 0.169 -0.377", "In 0.629 1.205 -2.084", "O -1.368 0.283 -1.390", "Cl 2.885 1.900 -2.967", "Cl -0.632 2.211 -3.965", "F 0.308 2.880 -0.792", "F -0.662 -2.231 -1.580", "O 0.746 -0.855 -3.182", "O -0.084 -2.158 0.911", "O -2.609 -1.904 2.006", "H -1.763 1.297 1.635", "H 1.615 0.205 3.718", "H 0.341 2.722 2.265", "H 0.664 2.632 0.720", "H 2.493 0.674 -0.188", "H -1.254 -0.705 -1.453", "H -1.539 0.444 -0.415", "H 1.910 -0.759 -0.700", "H 0.256 -1.517 -2.594", "H 1.659 -1.178 -3.252", "H -0.282 -2.226 -0.078", "H -0.956 -2.306 1.351", "H -2.356 -0.958 1.816", "H -2.645 -1.969 2.972"], "saddle 2": ["O -1.115 -3.471 1.242", "In -0.775 -1.578 0.530", "O -0.058 -2.542 -1.458", "O 1.354 -1.085 0.795", "N -1.693 0.003 -0.482", "In -0.409 2.497 0.269", "O -1.173 1.963 2.157", "Cl -2.581 3.382 -0.589", "Cl 0.805 4.635 0.319", "F 2.350 -1.743 -1.474", "F 1.336 1.442 0.880", "O 2.479 0.728 -2.243", "O 0.079 1.735 -1.770", "O -1.100 -0.562 2.545", "H -1.518 -3.415 2.122", "H -0.091 -3.511 -1.428", "H 1.408 -0.080 0.850", "H 1.855 -1.341 -0.038", "H -2.091 -0.334 -1.364", "H -2.492 0.359 0.049", "H -2.090 2.268 2.235", "H -0.407 -0.752 3.197", "H 3.164 1.143 -1.698", "H 2.461 -0.231 -1.956", "H -0.501 0.946 -1.638", "H 1.012 1.378 -1.906", "H 0.916 -2.296 -1.578", "H -1.125 0.463 2.429"], "the products' complex": ["O 0.511 0.885 -1.292", "In 1.903 0.034 0.043", "O 1.023 -0.447 1.877", "O 3.841 -0.328 -0.576", "N 2.457 2.096 0.863", "In -2.710 -1.285 0.258", "O -1.478 0.165 1.442", "Cl -3.666 -2.234 2.360", "Cl -3.945 -2.754 -1.358", "F -1.031 -2.595 0.319", "F -4.048 0.311 0.103", "O -1.695 -0.423 -1.607", "O 1.258 -2.077 -0.650", "O -1.010 2.524 0.155", "H -0.424 2.024 -0.478", "H -0.524 -0.119 1.638", "H 0.926 1.168 -2.121", "H -1.553 -1.114 -2.273", "H 3.132 2.041 1.631", "H 1.627 2.577 1.221", "H -1.398 1.053 1.005", "H 2.866 2.697 0.143", "H -0.803 0.056 -1.501", "H 3.901 -1.222 -0.944", "H 1.203 -2.151 -1.615", "H -1.771 2.811 -0.372", "H 1.074 -1.403 2.030", "H 0.336 -2.290 -0.301"], "saddle 3": ["O -1.308 1.119 0.913", "In 0.543 0.210 1.332", "O 1.326 0.067 3.225", "O 1.430 2.361 1.270", "N 1.539 -0.261 -0.524", "In 1.188 1.106 -2.194", "O -1.047 1.076 -1.736", "Cl 3.666 1.095 -2.679", "Cl 0.578 1.527 -4.517", "F 1.222 2.978 -1.238", "F -0.505 -1.228 -2.542", "O -3.052 -0.742 1.669", "O -0.537 -1.789 1.458", "O -0.447 -3.099 -0.847", "H -1.337 2.028 1.249", "H 1.139 -0.817 3.575", "H 1.395 2.693 0.328", "H 2.364 2.398 1.532", "H 2.551 -0.300 -0.373", "H -1.110 0.107 -1.999", "H -1.224 1.126 -0.749", "H 1.260 -1.197 -0.829", "H -2.526 0.073 1.433", "H -3.370 -0.593 2.572", "H -0.511 -2.303 0.595", "H -1.495 -1.586 1.613", "H -0.510 -2.381 -1.559", "H -1.220 -3.668 -0.978"], "intermediate 2": ["O -1.491 0.833 1.036", "In 0.453 0.165 1.518", "O 0.964 0.027 3.502", "O 1.039 2.416 1.506", "N 1.698 -0.056 -0.211", "In 1.075 0.921 -2.119", "O -1.165 0.741 -1.538", "Cl 3.480 1.118 -2.860", "Cl 0.121 2.019 -4.159", "F 1.079 2.777 -1.019", "F 0.786 -1.047 -2.905", "O -2.968 -1.276 1.708", "O -0.352 -1.964 1.302", "O -0.045 -2.841 -1.211", "H -1.654 1.726 1.376", "H 0.885 -0.896 3.787", "H 1.096 2.655 0.529", "H 1.918 2.585 1.879", "H 2.622 0.325 0.010", "H -1.369 0.845 -0.550", "H -1.679 1.420 -2.002", "H 1.851 -1.049 -0.405", "H -2.570 -0.397 1.454", "H -3.567 -1.507 0.982", "H -0.248 -2.290 0.362", "H -1.329 -1.914 1.457", "H 0.251 -2.152 -1.869", "H -0.882 -3.182 -1.560"], "saddle 4": ["O -1.162 0.936 1.150", "In 0.717 0.065 1.602", "O 1.407 0.323 3.527", "O 1.659 2.143 1.160", "N 1.343 -0.791 -0.211", "In 0.481 0.902 -2.661", "O -1.212 1.407 -1.334", "Cl 2.460 -0.276 -3.487", "Cl 0.015 2.613 -4.360", "F -0.868 -0.531 -3.397", "F 1.591 2.156 -1.394", "O -2.550 -1.396 0.797", "O -0.355 -1.927 2.256", "O -0.936 -2.130 -1.287", "H -1.373 1.707 1.697", "H 1.199 -0.465 4.051", "H 1.679 2.223 0.162", "H 2.582 2.208 1.453", "H 2.173 -0.301 -0.552", "H -2.007 0.943 -1.642", "H -1.168 1.243 -0.307", "H 1.660 -1.753 -0.062", "H -2.085 -1.672 -0.034", "H -2.246 -0.466 0.929", "H -1.251 -1.891 1.816", "H -0.529 -1.954 3.211", "H -0.143 -1.650 -0.939", "H -1.081 -1.664 -2.142"]}, "run_times": ["search by a learned potential (OrbMol-v2) plus a model of solvation (28 atoms): 582 s on 32 vCPUs (AMD EPYC).", "convergence of saddles, with the descents to their ends, by B3LYP-D4 in C-PCM water, in PySCF, 6 runs (28 atoms): 829 to 1,356 s each on 16 vCPUs (AMD EPYC).", "relaxation of the lowest candidates by B3LYP-D4 in C-PCM water, in PySCF, 8 runs (28 atoms): 81 to 806 s each on 16 vCPUs (AMD EPYC, Intel Xeon).", "search by a learned potential (OrbMol-v2) plus a model of solvation, 10 runs (11 to 28 atoms): 42 to 1,451 s each on 16 vCPUs (AMD EPYC, Intel Xeon).", "vibrations by B3LYP-D4 in C-PCM water, in PySCF, 8 runs (28 atoms): 702 to 1,242 s each on 32 vCPUs (AMD EPYC, Intel Xeon).", "def2-TZVPD single points in PySCF, in four functionals in SMD water, and in ωB97M-V also in C-PCM and a vacuum, 13 runs (28 atoms): 888 to 1,244 s each on 8 vCPUs (AMD EPYC, Intel Xeon).", "relaxation of the lowest candidates by B3LYP-D4 in C-PCM water, in PySCF (16 atoms): 405 s on 8 vCPUs (AMD EPYC).", "vibrations by B3LYP-D4 in C-PCM water, in PySCF (16 atoms): 334 s on 16 vCPUs (AMD EPYC).", "relaxation of the lowest candidates by B3LYP-D4 in C-PCM water, in PySCF, 7 runs (2 to 12 atoms): 12 to 146 s each on 4 vCPUs (AMD EPYC, Intel Xeon).", "vibrations by B3LYP-D4 in C-PCM water, in PySCF, 6 runs (2 to 12 atoms): 7 to 189 s each on 4 vCPUs (AMD EPYC, Intel Xeon).", "def2-TZVPD single points in PySCF, in four functionals in SMD water, and in ωB97M-V also in C-PCM and a vacuum, 6 runs (2 to 16 atoms): 11 to 574 s each on 4 vCPUs (AMD EPYC, Intel Xeon).", "search by a learned potential (OrbMol-v2) plus a model of solvation, 2 runs (2 to 7 atoms): 11 to 129 s each on 4 vCPUs (AMD EPYC)."]}